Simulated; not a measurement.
{"formula": "Pb2CdO2Br2", "space_group": "C2/m", "property": "one free layer's structure and bands, and the energy to peel it off the crystal", "method": {"name": "r²SCAN+rVV10, with HSE06 for the gap that is marked so", "program": "our DFT code", "known_error": "In our tests its exfoliation energies lay within the wide scatter of measurements for three crystals and 35% under the one measurement for a fourth, the gaps of 11 monolayers were on average a fifth narrower than tunnelling spectra give on a substrate (which itself narrows them), and the ionisation energies of three dichalcogenides were within 0.15 eV of the usual values on a substrate, so that with the narrow gaps their affinities came out 0.4 to 0.6 eV too large, while wide-gap BN's ionisation energy was 1.5 eV too small. Those tests were all without HSE06."}, "notes": ["Here k is in the reciprocal vectors of the layer's cell.", "The layer's other figures leave out spin–orbit coupling.", "The layer was relaxed with about 14 Å of vacuum between its images, keeping its symmetry, and wasn't tested for distortions or unstable vibrations. Its cell is converged to about 0.3% by its stress, with any steps made between relaxations in fixed cells.", "The space group and the ground state are the bulk crystal's, as are the sizes of the errors in the later notes, though their warnings about the method hold for the layer too.", "The remaining notes are on the crystal's structure and ground state.", "The gap in r²SCAN+rVV10 is typically 20 to 30% too narrow, by our tests.", "With spin–orbit coupling a gap in r²SCAN+rVV10 is usually too narrow, so it needn't be nearer the real one than the gap without."], "caution": "Some of these results are doubtful; see the notes after them.", "structure": {"free_layer": {"layer_group_in_its_standard_setting": "c2/m11", "cell": {"a": 3.858, "b": 6.477, "gamma": 107.33}, "columns": ["element", "x", "y", "height_Å"], "atoms": [["Pb", 0.2345, 0.469, -1.526], ["Pb", 0.7655, 0.531, 1.526], ["Cd", 0.5, 0.0, 0.0], ["O", 0.6728, 0.3455, -0.43], ["O", 0.3272, 0.6545, 0.43], ["Br", 0.9616, 0.9231, -2.031], ["Br", 0.0384, 0.0769, 2.031]], "relaxed_in": "r²SCAN+rVV10"}, "bulk_crystal": {"cell": {"a": 12.37, "b": 3.88, "c": 7.968, "beta": 123.25}, "sites": [["Pb", "4i", 0.1864, 0, 0.7704], ["Cd", "2a", 0, 0, 0], ["O", "4i", 0.1935, 0, 0.0651], ["Br", "4i", 0.4292, 0, 0.6914]], "relaxed_in": "r²SCAN+rVV10", "starting_structure": "a calculated one, made by putting other elements into a structure from the Materials Project or the Crystallography Open Database and relaxing it with the learned potential PET-OMat"}}, "values": {"exfoliation_energy_meV_per_Å2": 22.4, "exfoliation_energy_meV_per_atom": 77, "layer_band_gap_eV": 3.42, "layer_gap_is_direct": true, "layer_valence_top_at": "k = (0, 0.5)", "layer_conduction_bottom_at": "k = (0, 0.5)", "layer_band_gap_hse06_eV": 3.95, "layer_band_gap_with_spin_orbit_eV": 3.15, "layer_ionisation_energy_eV": 6.12, "layer_electron_affinity_eV": 2.7, "layer_magnetic_order": "none", "layer_thickness_between_outermost_nuclei_Å": 4.06, "layer_strain_when_freed_percent": {"least": -0.6, "greatest": 0.0}, "layer_spacing_in_the_crystal_Å": 6.66, "shortest_contact_between_layers_Å": 3.68}, "ground_state": {"method": "r²SCAN+rVV10", "program": "our DFT code", "energy_above_hull_meV_per_atom": 0, "magnetic_order": "none"}, "repeats": [{"of": "the peeling of one layer", "report": ["VASP repeated the free layer in r²SCAN+rVV10, with its atoms where our DFT code left them, and our DFT code's figures are in brackets: its gap is 3.41 eV (3.42), its highest filled level lies 6.12 eV below the vacuum's (6.12), its lowest empty one 2.71 eV (2.70) and the exfoliation energy is 22.2 meV/Å² (22.4). The band edges were looked for on a mesh, at the special points and where our DFT code has them, in the cell that it finds for the bands, with no further search."]}], "notes_on_the_results": {"notes": ["Where the edges lie is less sure than the gap, since other valleys may come close.", "In HSE06, by our DFT code, at the same positions and without spin–orbit coupling, the layer's gap is 3.95 eV, direct or nearly so. The crystal's gap in HSE06 is 3.09 eV.", "In our DFT code's r²SCAN+rVV10, the layer's gap is 3.15 eV with spin–orbit coupling and 3.42 eV without.", "The shortest contact between the crystal's layers is Pb–Br, which may be partly a chemical bond, unlike those in the van der Waals crystals of our tests."]}, "run_times": {"this_property": ["Our DFT code, r²SCAN+rVV10 single point, 14 runs (7 atoms): from 5 s (15 k-points, cell with vacuum) to 17 s (144 k-points) on 4 vCPUs (AMD EPYC), summing to 2.2 min.", "Our DFT code, r²SCAN+rVV10 relaxation in a fixed cell, 4 runs (7 atoms, 36 k-points, cell with vacuum): from 6 s to 8 s (both of those: 4 steps) on 16 vCPUs (AMD EPYC), summing to 29 s.", "Our DFT code, r²SCAN+rVV10 single point with band energies, 2 runs (7 atoms, bands at 60 k-points, cell with vacuum): 8 s (36 k-points) and 8 s (24 k-points) on 16 vCPUs (AMD EPYC).", "Our DFT code, r²SCAN+rVV10 single point with band energies, 2 runs (7 atoms, bands at 14 k-points, cell with vacuum): 8 s (36 k-points) and 8 s (24 k-points) on 4 vCPUs (AMD EPYC).", "Our DFT code, HSE06 single point with band energies, 2 runs (7 atoms): 15 s (15 k-points, bands at 3 k-points, cell with vacuum) and 16 s (72 k-points, bands at 4 k-points) on 16 vCPUs (AMD EPYC).", "Our DFT code, r²SCAN+rVV10+SOC single point with band energies, 2 runs (7 atoms, 15 k-points, cell with vacuum): 9 s (bands at 12 k-points) and 13 s (with a search for the band edges over many further k-points) on 16 vCPUs (AMD EPYC).", "Together these used 36 vCPU-minutes."]}}